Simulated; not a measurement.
{"property": "formation energy and charge levels of a defect in a 2D semiconductor or insulator", "host": "monolayer WS₂ (2H)", "formula": "WS2", "defect": "Mg on a site of S", "symbol": "Mg_S", "series": ["Atoms on a site of S, in monolayer WS₂, with what is put in changing", "Monolayers with Mg on the site of an anion, with the host changing"], "method": "Plane-wave PAW DFT in our DFT code, on a free-standing monolayer that repeats only in its plane, with no symmetry and no vibrations. r²SCAN+rVV10 made 82 rough relaxations in a cell of 48 sites at one k-point, from different sites, remade bonds, random moves and net spins, and from the lowest neutral shapes among 120 relaxations in the learned potential PET-MAD and in another. r²SCAN+rVV10 relaxed the lowest few at each charge in the main cell of 108 sites at Γ, and HSE06, which has no dispersion here, relaxed the lowest few of those, and each charge's shape at the next. r²SCAN+rVV10 also tried HSE06's lowest. rev-vdW-DF2 relaxed only r²SCAN+rVV10's lowest, or failing that HSE06's. Each of these three functionals has its own lattice, which is held. Forces were brought under 0.025 eV/Å. The charges from −2 to +2 were tried. The screened hybrid is a single point on HSE06's structure. It is r²SCAN with a share of exact exchange that follows the sheet's calculated screening, from 7% at short range to 100% at long range. Spin–orbit coupling is only in the values that name it, which are single points with any moment along the normal. Each listed charge's lowest state in the main cell was tested by our DFT code's search for lower electronic states. A charged cell is corrected to a lone defect by our own form of the dielectric-slab correction (after Komsa and others, Phys. Rev. X 4, 031044), with r²SCAN+rVV10's static polarisabilities and the far atoms' potentials. VASP 6.6.1 repeated r²SCAN+rVV10's structures as single points.", "lab_check_and_known_error": "This kind missed its lab check for levels, sites and ionisation energies, and passed it for the type of doping. The levels were measured by tunnelling in Mo and W dichalcogenides on substrates, while these sheets are free, and are themselves uncertain by 0.1 to 0.35 eV. With spin–orbit shifts added, HSE06's one-electron levels missed 21 measured depths by 0.30 eV on average (14% of the gap, against a mark of 10%), mostly by being shallower, and ordered 87% of clearly different pairs rightly. Its charge transition levels missed 12 by 0.29 eV (15%), the screened hybrid's by 0.27 (14%), and both ordered only 55% rightly. HSE06 had the measured type of doping in 24 of 26 cases, and the site, shape or spin in 10 of 14, some of them measured on thicker crystals, and two hosts' ionisation energies missed by 3% on average. Before doubtful measurements were set aside those were 25 of 29, 10 of 15 and, for three hosts, 6%. No formation energy was checked against a measurement. In r²SCAN+rVV10, and mostly in Mo and W dichalcogenides, a cell about twice as large moved formation energies and levels by 0.02 eV on average (under 1% of the mean energy or gap), though a shallow carrier's can move by 0.2. In that functional VASP repeated 49 formation energies to 0.02 eV on average (0.7% of their mean size), and 99 levels to under 0.01 eV (0.3% of the gap). In 59 cases from across this kind, a search with three times the starts found an HSE06 state that was over 0.1 eV lower (4% of a typical gap) at 10 of 195 charges, by up to 0.85 eV, though at none in a Mo or W dichalcogenide.", "definitions": "A defect counts as named while its guests stay near their sites and no other atom leaves its own by most of a bond. Other defects of the same atoms, such as swaps, weren't searched in full. Charge transition levels are thermodynamic, between the lowest shapes and spins found at each charge, and include the weakly screened energy of charging a sheet in vacuum. Of the band gaps, only the screened hybrid's and G₀W₀'s have that energy too, so a level just beyond another method's edge (a negative depth) can be inside a free sheet's gap. The screened hybrid's depths can be a few tenths of an eV too large, as its gap is mostly wider than G₀W₀'s and lacks spin–orbit coupling. A substrate or a dielectric would narrow the gap, and make donors and acceptors shallower. A carrier spreads over the cell if its mean weight on the outer half of the atoms is over 60% of that on all. A charge that is only such a carrier isn't counted, and a method that doesn't hold a charge has no value for its levels. A defect that is positive at mid-gap acts as a donor, and one that is negative as an acceptor, while a neutral one may still be a deep trap. There two charges are given where a level lies within 0.1 eV, and a neutral defect's spread carrier counts as given up. The screening length is 2π times the in-plane polarisability. One-electron levels are Kohn–Sham eigenvalues above that method's valence band, aligned by the far atoms with no charge correction. They're among the ten bands on either side of the last filled one, less those that spread over the cell. Without spin or spin–orbit coupling each holds two electrons. HSE06's solid reservoirs have r²SCAN+rVV10's cells, which are scaled to its own minimum unless they hold layers, chains or molecules. In a limit that is rich in one of the host's elements, the monolayer sets the other's, and no further compound is considered. A method in which the monolayer is unstable against its elements has no such limits. Heights count from the bent sheet, and nearest atoms are in Å from the defect's middle, with z along the normal. Moments are Hirshfeld's. A small v is a vacancy.", "notes": ["In HSE06 the level to the charge -2 lies well inside the conduction band, and isn't listed."], "host_values": {"lattice_constants_Å": {"HSE06": [3.159], "r²SCAN+rVV10": [3.17], "rev-vdW-DF2": [3.173]}, "bonds_in_HSE06_Å": {"W–S": [2.4]}, "band_gap_eV": {"HSE06": 2.36, "screened hybrid": 2.93, "r²SCAN+rVV10": 1.97, "rev-vdW-DF2": 1.86, "r²SCAN+rVV10 with spin–orbit coupling": 1.71, "G₀W₀ from r²SCAN, on HSE06's structure": 2.7}, "valence_band_from_the_vacuum_eV": {"HSE06": -6.11, "screened hybrid": -6.43, "r²SCAN+rVV10": -5.95, "rev-vdW-DF2": -5.93, "r²SCAN+rVV10 with spin–orbit coupling": -5.72}, "static_screening_length_in_r²SCAN+rVV10_Å": 37.7, "formation_energy_eV_per_formula_unit": {"HSE06": -2.74, "r²SCAN+rVV10": -2.55, "rev-vdW-DF2": -2.49}}, "formation_energy_when_neutral_eV": {"from hcp Mg and α-S": {"HSE06": 3.45, "r²SCAN+rVV10": 3.5, "rev-vdW-DF2": 3.41}, "on the two limits": "They are lower bounds, since a guest's own compounds with the host's elements may form first, which can raise them by several eV.", "W-rich, with Mg from hcp Mg": {"HSE06": 2.07, "r²SCAN+rVV10": 2.23, "rev-vdW-DF2": 2.17}, "S-rich, with Mg from hcp Mg": {"HSE06": 3.45, "r²SCAN+rVV10": 3.5, "rev-vdW-DF2": 3.41}}, "charge_with_the_Fermi_level_at_mid_gap": {"HSE06": "0", "screened hybrid": "0", "r²SCAN+rVV10": "0", "rev-vdW-DF2": "0"}, "charges_stable_within_the_gap": {"HSE06": [1, 0, -1], "screened hybrid": [1, 0, -1]}, "charge_transition_levels": [{"transition": "(+2/+1)", "from_the_vacuum_eV": {"HSE06": -6.5, "screened hybrid": -6.53, "r²SCAN+rVV10": -6.52, "rev-vdW-DF2": -6.51, "r²SCAN+rVV10 with spin–orbit coupling": -6.49, "r²SCAN+rVV10 in VASP": -6.52}, "above_the_valence_band_eV": {"HSE06": -0.39, "screened hybrid": -0.1, "r²SCAN+rVV10": -0.56, "rev-vdW-DF2": -0.58, "r²SCAN+rVV10 with spin–orbit coupling": -0.77}, "below_the_conduction_band_eV": {"HSE06": 2.75, "screened hybrid": 3.03, "r²SCAN+rVV10": 2.54, "rev-vdW-DF2": 2.45, "r²SCAN+rVV10 with spin–orbit coupling": 2.48}}, {"transition": "(+1/0)", "from_the_vacuum_eV": {"HSE06": -5.43, "screened hybrid": -5.43, "r²SCAN+rVV10": -5.41, "rev-vdW-DF2": -5.43, "r²SCAN+rVV10 with spin–orbit coupling": -5.39, "r²SCAN+rVV10 in VASP": -5.42}, "above_the_valence_band_eV": {"HSE06": 0.68, "screened hybrid": 1.0, "r²SCAN+rVV10": 0.54, "rev-vdW-DF2": 0.5, "r²SCAN+rVV10 with spin–orbit coupling": 0.34}, "below_the_conduction_band_eV": {"HSE06": 1.68, "screened hybrid": 1.93, "r²SCAN+rVV10": 1.43, "rev-vdW-DF2": 1.36, "r²SCAN+rVV10 with spin–orbit coupling": 1.38}}, {"transition": "(0/-1)", "from_the_vacuum_eV": {"HSE06": -4.12, "screened hybrid": -4.14, "r²SCAN+rVV10": -4.18, "rev-vdW-DF2": -4.32, "r²SCAN+rVV10 with spin–orbit coupling": -4.18, "r²SCAN+rVV10 in VASP": -4.18}, "above_the_valence_band_eV": {"HSE06": 2.0, "screened hybrid": 2.29, "r²SCAN+rVV10": 1.77, "rev-vdW-DF2": 1.61, "r²SCAN+rVV10 with spin–orbit coupling": 1.54}, "below_the_conduction_band_eV": {"HSE06": 0.36, "screened hybrid": 0.63, "r²SCAN+rVV10": 0.2, "rev-vdW-DF2": 0.25, "r²SCAN+rVV10 with spin–orbit coupling": 0.17}}], "agreement_of_the_methods": "HSE06, r²SCAN+rVV10 and rev-vdW-DF2 agree on the sign of the formation energy from the elements, and span 0.09 eV, or 3% of the largest. HSE06, screened hybrid, r²SCAN+rVV10 and rev-vdW-DF2 agree on its charge at mid-gap. From the vacuum, the 4 functionals' (+2/+1) levels span 0.03 eV, or 1% of HSE06's gap. From the vacuum, the 4 functionals' (+1/0) levels span 0.02 eV, or 1% of HSE06's gap. From the vacuum, the 4 functionals' (0/-1) levels span 0.20 eV, or 8% of HSE06's gap.", "states": [{"charge": 2, "method": "HSE06", "net_spin_μB": 0, "structure": "One Mg lies 0.79 Å outwards and 0.77 Å sideways from a site of S, with 2 S at 2.57 Å and 3 W at 2.87 (×2) and 3.48 Å.", "Bader_charges_e": ["Mg +1.59"], "one_electron_levels_in_the_gap_eV": {"HSE06": ["1.13: empty, 65% on W, 30% on S, 6% on Mg", "1.28: empty, 64% on W, 31% on S, 5% on Mg", "1.61: empty, 55% on Mg, 24% on W, 22% on S"], "r²SCAN+rVV10 with spin–orbit coupling": ["0.51 (×2): empty", "0.72 (×2): empty", "1.16 (×2): empty"]}, "charge_correction_eV": 3.41, "nearest_atoms": ["Mg 0.00 0.38 2.30", "W 0.00 -2.16 -0.09", "W -1.54 0.50 -0.12", "W 1.54 0.50 -0.12", "S -1.54 2.30 1.53", "S 1.54 2.30 1.53", "S 3.08 -0.39 1.51", "S -3.08 -0.39 1.51", "S 1.54 -3.06 1.51", "S -1.54 -3.06 1.51", "S 0.00 -0.39 -1.69", "W 0.00 3.23 -0.04"]}, {"charge": 1, "method": "HSE06", "net_spin_μB": 1, "structure": "One Mg lies 0.62 Å outwards and 0.55 Å sideways from a site of S, with 2 S at 2.67 Å and 3 W at 2.79 (×2) and 3.16 Å.", "largest_moments_μB": ["W 0.39", "W 0.38"], "Bader_charges_e": ["Mg +1.56"], "one_electron_levels_in_the_gap_eV": {"HSE06": ["0.40: up, filled, 64% on W, 30% on S, 6% on Mg", "1.49: up, empty, 61% on W, 29% on S, 11% on Mg", "1.89: up, empty, 48% on Mg, 28% on W, 24% on S", "1.52: down, empty, 63% on W, 30% on S, 7% on Mg", "1.62: down, empty, 64% on W, 30% on S, 7% on Mg", "1.90: down, empty, 51% on Mg, 25% on W, 24% on S"], "r²SCAN+rVV10 with spin–orbit coupling": ["0.24: filled", "0.87: empty", "0.91: empty", "1.04: empty", "1.39 (×2): empty"]}, "charge_correction_eV": 0.91, "nearest_atoms": ["Mg 0.00 0.00 2.11", "W -0.01 -2.28 -0.07", "W -1.61 0.31 -0.15", "W 1.60 0.31 -0.16", "S 1.54 2.10 1.51", "S -1.55 2.10 1.51", "S 1.55 -3.20 1.51", "S -1.56 -3.20 1.51", "S 3.12 -0.56 1.49", "S -3.13 -0.56 1.50", "S -0.01 -0.54 -1.69"]}, {"charge": 0, "method": "HSE06", "net_spin_μB": 2, "structure": "One Mg lies 0.49 Å outwards from a site of S, with 3 W at 2.80 Å.", "largest_moments_μB": ["W 0.50", "W 0.50", "W 0.50", "Mg 0.10"], "Bader_charges_e": ["Mg +1.52"], "one_electron_levels_in_the_gap_eV": {"HSE06": ["0.62 (×2): up, filled, 63% on W, 30% on S, 8% on Mg", "2.08: up, empty, 53% on Mg, 24% on S, 22% on W", "1.90 (×2): down, empty, 61% on W, 29% on S, 9% on Mg", "2.15: down, empty, 52% on Mg, 24% on S, 24% on W"], "r²SCAN+rVV10 with spin–orbit coupling": ["0.44: filled", "0.54: filled", "1.20: empty", "1.32: empty", "1.54: empty", "1.59: empty"]}, "nearest_atoms": ["Mg 0.00 0.00 1.98", "W -1.59 0.92 -0.13", "W -0.01 -1.83 -0.13", "W 1.58 0.92 -0.13", "S -1.55 2.68 1.50", "S 1.54 -2.68 1.50", "S 3.09 0.00 1.50", "S 1.54 2.68 1.50", "S -3.10 0.00 1.50", "S -1.56 -2.68 1.50", "S -0.01 0.00 -1.67"], "next_states_found": [{"higher_by_eV": {"HSE06": 0.14}, "net_spin_μB": 0, "structure": "One Mg lies 0.50 Å outwards and 0.35 Å sideways from a site of S, with 3 W at 2.70, 2.82 and 2.91 Å and 2 S at 2.80 and 2.93 Å."}, {"higher_by_eV": {"HSE06": 0.15}, "net_spin_μB": 0, "structure": "One Mg lies 0.51 Å outwards and 0.08 Å sideways from a site of S, with 3 W at 2.79 and 2.81 (×2) Å. Its moments are opposed (a broken-symmetry state), so this isn't a true gap between multiplets."}]}, {"charge": -1, "method": "HSE06", "net_spin_μB": 1, "structure": "One Mg lies 0.41 Å outwards and 0.12 Å sideways from a site of S, with 3 W at 2.71 and 2.76 (×2) Å.", "largest_moments_μB": ["W 0.39", "W 0.39", "W -0.07"], "Bader_charges_e": ["Mg +1.50"], "one_electron_levels_in_the_gap_eV": {"HSE06": ["1.06: up, filled, 63% on W, 29% on S, 9% on Mg", "1.11: up, filled, 62% on W, 28% on S, 9% on Mg", "0.01: down, filled, 59% on W, 41% on S", "1.28: down, filled, 62% on W, 28% on S, 10% on Mg", "2.20: down, empty, 63% on W, 28% on S, 8% on Mg"], "r²SCAN+rVV10 with spin–orbit coupling": ["0.86: filled", "0.97: filled", "1.04: filled", "1.55: empty"]}, "charge_correction_eV": 0.69, "nearest_atoms": ["Mg 0.00 0.00 1.91", "W -1.71 0.81 -0.10", "W -0.16 -1.88 -0.10", "W 1.53 0.89 -0.14", "S 3.01 -0.04 1.50", "S 1.47 2.63 1.50", "S -1.64 2.60 1.51", "S 1.43 -2.71 1.51", "S -3.23 -0.09 1.52", "S -1.69 -2.75 1.52", "S -0.10 -0.05 -1.63"], "next_states_found": [{"higher_by_eV": {"HSE06": 0.18}, "net_spin_μB": 3, "structure": "One Mg lies 0.80 Å outwards from a site of S, with 3 W at 3.02 Å."}, {"higher_by_eV": {"HSE06": 0.28}, "net_spin_μB": 1, "structure": "One Mg lies 0.79 Å outwards from a site of S, with 3 W at 3.01 Å. Its moments are opposed (a broken-symmetry state), so this isn't a true gap between multiplets."}]}], "lowest_neutral_shapes_of_the_search": [{"method": "r²SCAN+rVV10, roughly, in the small cell", "above_the_lowest_eV": 0.0, "net_spin_μB": 2, "structure": "One Mg lies 0.49 Å outwards from a site of S, with 3 W at 2.80 Å."}, {"method": "r²SCAN+rVV10, roughly, in the small cell", "above_the_lowest_eV": 0.08, "net_spin_μB": 0, "structure": "One Mg lies 0.51 Å outwards and 0.45 Å sideways from a site of S, with 3 W at 2.71, 2.78 and 2.98 Å and 2 S at 2.72 and 2.78 Å."}], "run_times": ["r²SCAN+rVV10 single point in our DFT code (48 atoms): 13 s on 4 vCPUs (AMD EPYC).", "r²SCAN+rVV10 rough relaxations of the search, up to eight in turn, in our DFT code, 20 runs (48 atoms): 46 to 1,515 s each on 4 vCPUs (AMD EPYC 9755).", "relaxations with a learned potential, and not DFT (48 atoms): 2 s on one shared H100.", "relaxations with the learned potential PET-MAD, and not DFT (48 atoms): 103 s on 16 vCPUs (AMD EPYC).", "r²SCAN+rVV10 single point in our DFT code, 7 runs (108 atoms): 21 to 97 s each on 16 vCPUs (AMD EPYC, AMD EPYC 9755, Intel Xeon 6975P-C).", "r²SCAN+rVV10 relaxation in our DFT code, 13 runs (108 atoms): 63 to 408 s each on 16 vCPUs (AMD EPYC 9755, Intel Xeon 6975P-C).", "HSE06 single point in our DFT code (108 atoms): 15 s on one H200.", "HSE06 relaxation in our DFT code, 15 runs (108 atoms): 11 to 25 s each on one H100.", "HSE06 search for a lower electronic state in our DFT code, 6 runs (108 atoms): 29 to 90 s each on one H100.", "r²SCAN+rVV10 search for a lower electronic state in our DFT code, 6 runs (108 atoms): 291 to 817 s each on 16 vCPUs (AMD EPYC 9755, Intel Xeon 6975P-C).", "screened hybrid single point in our DFT code (108 atoms): 20 s on one H200.", "screened hybrid single point with a search for a lower electronic state in our DFT code, 5 runs (108 atoms): 32 to 81 s each on one H100.", "rev-vdW-DF2 single point in our DFT code (108 atoms): 19 s on 16 vCPUs (AMD EPYC).", "rev-vdW-DF2 relaxation with a search for a lower electronic state in our DFT code, 5 runs (108 atoms): 60 to 362 s each on 16 vCPUs (AMD EPYC 9755, Intel Xeon 6975P-C, Intel Xeon Platinum 8124M).", "r²SCAN+rVV10 spin–orbit single point in our DFT code (108 atoms): 9 s on one H200.", "r²SCAN+rVV10 spin–orbit single point with a search for a lower electronic state in our DFT code, 5 runs (108 atoms): 15 to 48 s each on one H100."]}